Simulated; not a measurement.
{"formula": "MnSb4SeS6", "space_group": "C2/m", "property": "phonon spectrum", "method": {"name": "harmonic phonons by finite displacements in r²SCAN+rVV10", "program": "Our DFT code for the forces and phonopy 4.13 for the interpolation, with our own scripts for the force constants and sums", "known_error": "In our tests of r²SCAN, 11 of 136 crystals with a measured structure had an imaginary mode, and in 7 crystals whose lowest mode was at 20i to 73i cm⁻¹, VASP's lay within 9 cm⁻¹ of it."}, "notes": ["The force constants are from frozen waves at 6 distinct wavevectors, on a superlattice that is at least 7 Å across.", "The LO–TO splitting is from Born charges and ε∞ found by perturbation theory in our DFT code with PBEsol+U, on the crystal as relaxed in PBEsol+U, with a U of 3.9 eV on Mn, so the longitudinal modes and the highest frequency are less sure than the rest.", "The optical frequencies at Γ are without the shift of the longitudinal modes.", "The zone's boundary is listed only where a wave doubles the cell.", "The dispersion's lines are in the reciprocal axes of the conventional cell, and run from Γ up to the wave that doubles the primitive cell. A point with * is interpolated, which is least sure for the lowest branches, and can make a real mode imaginary. At ζ = 0 the longitudinal modes have their shift for that direction. On a superlattice under 10 Å across, a low mode with * can be off by half or more, as one was in our test of HfVGe.", "A negative frequency is an imaginary one.", "Wavevectors q are in the reciprocal axes of the conventional cell.", "The values leave out spin–orbit coupling.", "The remaining notes are on the crystal's structure and ground state.", "A non-collinear magnetic order, of which none was calculated, may be lower.", "Without a U, the gap in r²SCAN+rVV10 of a compound with moments on an open d shell can be several times too narrow.", "With spin–orbit coupling a gap in r²SCAN+rVV10 is usually too narrow, so it needn't be nearer the real one than the gap without.", "r²SCAN+rVV10 can choose the wrong magnetic order, or give one to a crystal that really has none."], "caution": "Some of these results are doubtful; see the notes after them.", "values": {"has_imaginary_modes": true, "most_imaginary_frequency_cm-1": -48, "most_imaginary_at": "q = (0, 0, 1/2)", "highest_frequency_cm-1": 335, "optical_frequencies_at_gamma_cm-1": [-48, -13, 24, 34, 37, 50, 74, 76, 87, 93, 95, 97, 104, 116, 127, 154, 167, 174, 186, 188, 191, 204, 215, 216, 219, 248, 251, 262, 272, 281, 296, 305, 324], "highest_longitudinal_frequency_at_gamma_cm-1": 335, "frequencies_at_zone_boundary_cm-1": {"q = (0, 0, 1/2)": [-48, -9, 16, 18, 22, 34, 35, 36, 36, 74, 86, 87, 87, 94, 99, 106, 122, 126, 151, 166, 174, 187, 188, 193, 204, 215, 217, 219, 250, 262, 271, 271, 291, 302, 304, 334], "q = (1/2, 1/2, 1/2)": [-46, 37, 50, 50, 58, 71, 71, 75, 81, 81, 88, 90, 110, 119, 125, 127, 134, 140, 144, 168, 175, 178, 191, 203, 204, 210, 214, 227, 228, 240, 255, 263, 274, 295, 305, 308], "q = (1/2, 1/2, 0)": [-45, 36, 47, 54, 58, 68, 73, 75, 81, 84, 86, 90, 115, 116, 124, 125, 127, 143, 150, 166, 176, 180, 191, 203, 205, 211, 216, 222, 228, 241, 255, 266, 270, 295, 305, 308], "q = (1, 0, 1/2)": [-23, -13, 29, 37, 38, 40, 51, 58, 69, 70, 78, 89, 98, 110, 114, 115, 116, 157, 169, 172, 181, 183, 187, 193, 196, 204, 207, 237, 253, 261, 265, 275, 291, 298, 307, 322], "q = (1, 0, 0)": [-20, -20, 31, 38, 40, 42, 58, 62, 69, 70, 75, 92, 101, 101, 110, 110, 121, 158, 173, 176, 183, 183, 187, 188, 194, 204, 207, 235, 256, 259, 267, 283, 285, 297, 307, 322]}, "dispersion_cm-1": {"(ζ, 0, 0)": {"ζ = 0": [-48, 0, 0, 0, 8, 23, 35, 41, 68, 74, 76, 87, 93, 97, 97, 104, 125, 154, 167, 174, 175, 186, 188, 197, 204, 215, 216, 234, 251, 262, 269, 273, 281, 297, 305, 325], "ζ = 1/2*": [-19, 6, 28, 34, 35, 38, 50, 53, 71, 73, 75, 90, 92, 94, 102, 112, 134, 148, 149, 169, 178, 182, 194, 201, 203, 207, 212, 238, 251, 261, 267, 279, 283, 297, 305, 324], "ζ = 1": [-20, -20, 31, 38, 40, 42, 58, 62, 69, 70, 75, 92, 101, 101, 110, 110, 121, 158, 173, 176, 183, 183, 187, 188, 194, 204, 207, 235, 256, 259, 267, 283, 285, 297, 307, 322]}, "(0, ζ, 0)": {"ζ = 0": [-13, 0, 0, 0, 22, 35, 37, 50, 61, 75, 76, 87, 95, 97, 104, 116, 127, 154, 167, 174, 180, 188, 191, 204, 205, 216, 219, 238, 248, 251, 262, 272, 281, 296, 305, 324], "ζ = 1/6*": [-30, 26, 35, 43, 50, 59, 62, 70, 76, 79, 95, 97, 100, 101, 120, 129, 137, 147, 164, 167, 176, 184, 191, 203, 206, 211, 213, 233, 242, 249, 255, 269, 275, 296, 304, 317], "ζ = 1/2*": [11, 21, 49, 50, 66, 66, 74, 76, 77, 84, 100, 102, 105, 112, 117, 129, 131, 149, 153, 154, 165, 182, 188, 193, 199, 220, 222, 224, 229, 243, 256, 265, 271, 295, 305, 308], "ζ = 1": [-20, -20, 31, 38, 40, 42, 58, 62, 69, 70, 75, 92, 101, 101, 110, 110, 121, 158, 173, 176, 183, 183, 187, 188, 194, 204, 207, 235, 256, 259, 267, 283, 285, 297, 307, 322]}, "(0, 0, ζ)": {"ζ = 0": [-48, -13, 0, 0, 0, 23, 35, 47, 50, 74, 76, 87, 93, 97, 99, 104, 119, 129, 154, 167, 174, 186, 188, 191, 204, 215, 216, 219, 251, 262, 263, 281, 290, 299, 305, 333], "ζ = 1/4*": [-48, -10, 10, 12, 19, 22, 35, 42, 46, 74, 80, 87, 93, 93, 100, 105, 121, 128, 152, 167, 174, 186, 188, 192, 204, 215, 217, 219, 251, 262, 266, 277, 291, 300, 305, 334], "ζ = 11/24*": [-48, -9, 16, 19, 22, 33, 35, 35, 38, 74, 86, 86, 88, 94, 99, 106, 122, 126, 151, 166, 174, 187, 188, 193, 204, 215, 217, 219, 250, 262, 270, 272, 291, 302, 304, 334], "ζ = 1/2": [-48, -9, 16, 18, 22, 34, 35, 36, 36, 74, 86, 87, 87, 94, 99, 106, 122, 126, 151, 166, 174, 187, 188, 193, 204, 215, 217, 219, 250, 262, 271, 271, 291, 302, 304, 334]}}, "density_of_states": {"bin_width_cm-1": 20, "percent_of_modes": [2, 5, 7, 11, 8, 7, 6, 6, 6, 9, 8, 5, 4, 6, 3, 5, 1], "percent_imaginary": 1.8}, "mean_frequency_cm-1": null, "zero_point_energy_meV_per_atom": null, "vibrational_entropy_J_per_K_mol_atoms": null, "isochoric_heat_capacity_J_per_K_mol_atoms": null}, "structure": {"cell": {"a": 12.874, "b": 3.909, "c": 11.935, "beta": 105.19}, "sites": [["Mn", "2a", 0, 0, 0], ["Sb", "4i", 0.1269, 0, 0.4301], ["Sb", "4i", 0.3271, 0, 0.1532], ["Se", "2d", 0, 0.5, 0.5], ["S", "4i", 0.0327, 0, 0.8068], ["S", "4i", 0.2529, 0, 0.6331], ["S", "4i", 0.3502, 0, 0.9528]], "relaxed_in": "r²SCAN+rVV10", "starting_structure": "a calculated one, made by putting other elements into a structure from the Materials Project or the Crystallography Open Database and relaxing it with the learned potential PET-OMat"}, "ground_state": {"method": "r²SCAN+rVV10", "program": "our DFT code", "energy_above_hull_meV_per_atom": 27, "magnetic_order": "antiferromagnetic"}, "notes_on_the_results": {"notes": ["There are imaginary modes at 6 of the 6 wavevectors that were calculated. The lowest calculated mode is 48i cm⁻¹ at q = (0, 0, 1/2). It has 35% of its kinetic energy on S, 35% on Sb and 30% on Se, and moves the atoms mostly along b. S moves furthest. So the crystal would distort at 0 K, unless zero-point motion prevents it. Heat can make such a structure stable, which harmonic phonons can't show.", "The sums over the modes don't count as values, since they need every mode to be real. With every imaginary mode, which is 1.8% of all, taken as a real one of the same size, the sums over the zone give a mean frequency of 155 cm⁻¹, a zero-point energy of 28.9 meV per atom, and at 298 K an entropy of 38.3 and a heat capacity of 23.5 J/(K·mol of atoms).", "The forces are those of its calculated antiferromagnetic order at 0 K."]}, "run_times": {"this_property": ["Our DFT code, r²SCAN+rVV10 single point, 109 runs (spin-polarised): from 91 s (24 atoms, 128 k-points) to 7.8 min (48 atoms, 64 k-points) on 16 vCPUs, summing to 4.8 h.", "Our DFT code, PBEsol+U single point (24 atoms, 20 k-points, spin-polarised): 23 s on 4 vCPUs (AMD EPYC).", "Our DFT code, PBEsol+U single point (24 atoms, 120 k-points, spin-polarised): 21 s on 16 vCPUs (AMD EPYC).", "Our DFT code, PBEsol+U relaxation, 2 runs (24 atoms, spin-polarised): 26 s (90 k-points, 2 steps) and 44 s (40 k-points, 11 steps) on 16 vCPUs (AMD EPYC).", "Our DFT code, PBEsol+U single point with band energies, 2 runs (24 atoms, 90 k-points, spin-polarised): 30 s (bands at 18 k-points) and 70 s (bands at 99 k-points) on 16 vCPUs (AMD EPYC).", "Our DFT code, PBEsol+U DFPT permittivity and Born charges with their ground state (24 atoms, 90 k-points, further k-points of its own for the field's response, spin-polarised): 9.4 min on 16 vCPUs (AMD EPYC).", "phonopy, phonon spectrum and thermal properties from given force constants (12 atoms): 4 s on 4 vCPUs (AMD EPYC).", "phonopy, phonon density of states from given force constants (12 atoms): 3 s on 4 vCPUs (AMD EPYC).", "phonopy, phonon dispersion from given force constants (12 atoms): 2 s on 4 vCPUs (AMD EPYC).", "Together these used 79 vCPU-hours."]}}